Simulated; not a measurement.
{"formula": "BaMgCdF6", "space_group": "Imma", "property": "Bader charges", "method": {"name": "r²SCAN, with Bader's analysis of the density", "program": "our DFT code", "known_error": "In our tests on over 100 crystals, our DFT code's and VASP's mean charges of an element differed by 0.01 e in the median, and by about 0.3 e at most, in perchlorates, where our DFT code's match a calculation with all the electrons."}, "notes": ["Sites are numbered by element in the order of the structure's list, and are given only where an element's atoms differ by 0.05 e or more.", "A Bader charge is not an oxidation state: in a salt it's usually smaller, and in an alloy it also counts how the atoms share the space.", "Our own script averages the atoms' charges, and gives any maximum of the density on a bond between two like atoms of a non-metal or metalloid to those atoms.", "The remaining notes are on the crystal's structure and ground state.", "The gap of a halide in r²SCAN is typically 25 to 35% too narrow, by our tests."], "values": {"mean_charges_e": {"Ba": 1.75, "Mg": 1.79, "Cd": 1.52, "F": -0.84}, "charges_of_unlike_sites_e": {"F1": -0.86, "F2": -0.78, "F3": -0.85}, "mean_basin_volumes_Å3": {"Ba": 24.5, "Mg": 4.3, "Cd": 14.1, "F": 14.2}}, "structure": {"cell": {"a": 7.053, "b": 7.214, "c": 10.057}, "sites": [["Ba", "4e", 0, 0.25, 0.5849], ["Mg", "4c", 0.25, 0.25, 0.25], ["Cd", "4a", 0, 0, 0], ["F", "4e", 0, 0.25, 0.1651], ["F", "4e", 0, 0.25, 0.8716], ["F", "16j", 0.2024, 0.0584, 0.3833]], "relaxed_in": "r²SCAN", "starting_structure": "a calculated one from the Alexandria database"}, "ground_state": {"method": "r²SCAN", "program": "our DFT code", "energy_above_hull_meV_per_atom": 50, "magnetic_order": "none"}, "run_times": {"this_property": ["Our DFT code, r²SCAN single point with Bader charges (18 atoms, 144 k-points): 35 s on 4 vCPUs (Intel Xeon)."]}}